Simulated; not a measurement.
{"formula": "Ca2ScZrSb4", "space_group": "P2/m", "property": "plasma frequency and Fermi velocity", "method": {"name": "r²SCAN+rVV10", "program": "The DFT code and BoltzTraP2 26.3.1", "known_error": "In our tests on 28 metals, its plasma frequencies missed the measured ones by 13% in the median and were mostly too high, most of all in the magnets Fe and FeSn, at 1.7 and 2.6 times the measured."}, "notes": ["BoltzTraP2 interpolated the bands from 259 irreducible k-points. The sums over the Fermi surface are at 300 K, without spin–orbit coupling. The plasma frequency is Drude's, unscreened. All electrons are taken to have one mean free path λ, which isn't calculated. Correlations that make electrons heavier are left out."], "values": {"plasma_frequency_eV": 2.95, "rms_fermi_velocity_1e5_m_per_s": 5.93, "resistivity_times_mean_free_path_1e-16_ohm_m2": 35.3, "lowest_plasma_frequency_eV": 2.24, "highest_plasma_frequency_eV": 3.26, "resistivity_times_mean_free_path_along_best_axis_1e-16_ohm_m2": 28.4, "resistivity_times_mean_free_path_along_worst_axis_1e-16_ohm_m2": 67.0}, "structure": {"cell": {"a": 7.326, "b": 4.226, "c": 7.668, "beta": 108.51}, "sites": [["Ca", "1a", 0, 0, 0], ["Ca", "1e", 0.5, 0.5, 0], ["Sc", "1f", 0, 0.5, 0.5], ["Zr", "1g", 0.5, 0, 0.5], ["Sb", "2m", 0.2429, 0, 0.7254], ["Sb", "2n", 0.2588, 0.5, 0.2743]], "relaxed_in": "r²SCAN+rVV10", "starting_structure": "a calculated one from the Alexandria database"}, "ground_state": {"method": "r²SCAN+rVV10", "program": "dft", "energy_above_hull_meV_per_atom": 25, "magnetic_order": "none"}, "notes_on_the_results": {"notes": ["The plasma frequency is 3.26 eV along b, 3.23 along a and 2.24 normal to the ab plane, with a root mean square of 2.95. On their own k-mesh, these sums have 0.27 states per eV and atom at the Fermi level.", "The resistivity times λ is 28.4 × 10⁻¹⁶ Ω m² along b, 28.8 along a and 67.0 normal to the ab plane, with a harmonic mean of 35.3."]}, "run_times": {"this_property": ["r²SCAN+rVV10 single point with band energies, 3 runs (8 atoms, 200 k-points): from 11 s (bands at 100 k-points) to 16 s (bands at 320 k-points) on 16 vCPUs (AMD EPYC), summing to 38 s.", "BoltzTraP2, band interpolation and Boltzmann transport, 2 runs (8 atoms, 5 bands): 4 s (100 irreducible k-points) and 6 s (259 irreducible k-points) on 4 vCPUs (AMD EPYC).", "Together these used 11 vCPU-minutes."]}}